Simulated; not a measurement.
{"material": "amorphous Si₅₇Ge₄₃ oxide", "family": "silicate glasses and oxynitrides", "design": {"base": "Si", "second": "Ge", "second_percent": 43, "third": null, "third_percent": 0, "fourth": null, "fourth_percent": 0, "nitrogen": 0}, "nominal_atomic_percent": {"Ge": 14.33, "O": 66.67, "Si": 19.0}, "method": "One cell of this glass, which learned potentials quenched from the melt and DFT then relaxed. One cell's values scatter about the glass's. Springs kept the hot anions from pairing. So fast a quench leaves more disorder than a real glass has, and the composition may really crystallise or unmix. VASP then calculated the cells in r²SCAN+rVV10 at one k-point, without spin. A cell counts as relaxed if no force is over 0.15 eV/Å. A learned potential proposes how the ions follow a strain or a field, and directions in which it slides are pinned. That can leave one cell's modulus a fifth too high. The moduli are Voigt's averages, an upper bound. Neighbours are counted within 1.32 times the cation's usual distance to its three nearest anions, and their means are over the cations. The mean bond length averages each kind of bond's median. The formation energy is from the elements' crystals and molecules, whose runs had their own cutoff and k-meshes, with no correction. The electrons' responses are plain r²SCAN's. The spectrum is of independent electrons on a finer mesh, with the empty bands raised by HSE06's shift. Tauc's line is fitted where α is 30,000 to 200,000 per cm, and no gap is given where it ends well below the cells' lowest transitions. The index is at 633 nm, from ε∞ in a finite field, with that spectrum's dispersion.", "check_against_measurements": {"summary": "Against measurements on dense films and bulk glasses of oxides and oxynitrides, this method's mean error, and its root-mean-square error in a change, were: density 1% low and 5% (45 cases); Young's modulus 18% low and 21% (29 cases); index 1% high and 3% (34 cases); dielectric constant κ 3% low and 37% (76 cases); Tauc gap 13% low and 23% (31 cases, and 1 with no value). Over amorphous materials of all sorts, they were 1% high and 2% for 50 bond lengths, and 1% high and 13% for 53 coordination numbers. No formation energy or thermal conductivity was compared.", "properties": {"density": {"bar": "met", "least_change_taken_as_resolved": "12%"}, "Young's modulus": {"bar": "missed, with an error in a change of 21% (23% among films), against a bar of 11% and 64% for predicting no change", "least_change_taken_as_resolved": "26%"}, "refractive index": {"bar": "missed, with an error in a change of 4.1% among films, against a bar of 3.5% and 19% for predicting no change", "least_change_taken_as_resolved": "7%"}, "dielectric constant κ": {"bar": "missed, with an error in a change of 37% (45% among films), against a bar of 15% and 90% for predicting no change", "least_change_taken_as_resolved": "57%"}, "Tauc gap": {"bar": "missed, with an error in a change of 23%, against a bar of 9% and 39% for predicting no change", "least_change_taken_as_resolved": "26%"}, "mean bond length": {"bar": "missed, with an error in a change of 2.7% among films, against a bar of 2% and 22% for predicting no change", "least_change_taken_as_resolved": "4%"}, "mean coordination number": {"bar": "missed, with an error in a change of 13% (15% among films), against a bar of 10% and 69% for predicting no change", "least_change_taken_as_resolved": "17%"}}}, "atoms_in_the_cell": {"Ge": 14, "O": 66, "Si": 19}, "density_g_per_cm3": 2.859, "youngs_modulus_gpa": 60.091, "mean_coordination": 4.0, "mean_bond_length_angstrom": 1.676, "formation_energy_ev_per_atom": -2.448, "static_dielectric_constant": 4.448, "refractive_index": 1.53, "tauc_gap_ev": 5.855, "bulk_modulus_gpa": 33.842, "shear_modulus_gpa": 24.953, "electronic_dielectric_constant": 2.308, "hse06_gap_between_levels_at_gamma_ev": 6.045, "failures": [], "structure_from_the_learned_potential": {"cubic_cell_side_angstrom": 11.528, "positions_angstrom": {"Ge": [[3.822, 7.87, 1.072], [2.178, 10.751, 8.426], [7.755, 6.492, 6.755], [8.844, 4.856, 2.343], [10.266, 5.258, 5.19], [2.366, 8.563, 3.404], [4.87, 9.479, 7.856], [7.115, 1.127, 11.416], [2.26, 5.052, 0.598], [7.23, 9.562, 6.209], [2.899, 2.056, 8.252], [4.541, 4.295, 2.345], [1.186, 3.22, 5.495], [0.253, 6.031, 7.618]], "O": [[0.257, 7.509, 8.514], [2.85, 3.376, 9.366], [4.261, 5.469, 8.553], [0.148, 0.142, 2.702], [9.447, 9.404, 9.902], [9.447, 2.622, 8.271], [7.647, 9.705, 7.911], [7.081, 2.196, 1.233], [3.918, 8.677, 2.614], [3.222, 9.35, 8.429], [8.705, 5.294, 5.941], [1.799, 5.299, 7.852], [0.619, 10.088, 8.802], [5.367, 10.806, 8.879], [5.307, 7.79, 7.966], [10.612, 4.948, 8.232], [9.97, 11.47, 0.723], [3.832, 6.37, 6.095], [1.116, 8.824, 2.203], [3.151, 3.772, 1.41], [9.694, 3.871, 1.167], [6.235, 5.657, 6.835], [10.119, 9.256, 7.372], [9.51, 6.928, 10.723], [0.885, 1.984, 4.309], [2.722, 8.848, 0.071], [9.769, 1.041, 4.269], [5.49, 9.858, 6.241], [8.622, 4.599, 9.803], [9.439, 0.038, 8.446], [2.448, 5.622, 10.483], [7.672, 7.932, 5.738], [8.283, 6.851, 8.391], [5.504, 7.559, 0.756], [1.018, 8.982, 6.431], [5.584, 4.953, 1.098], [6.94, 6.282, 10.681], [7.11, 1.227, 8.162], [1.871, 2.479, 6.912], [8.572, 10.663, 2.816], [2.228, 4.488, 4.922], [5.3, 2.894, 3.044], [11.064, 3.776, 5.683], [4.576, 1.682, 7.924], [1.006, 10.884, 0.43], [4.294, 5.432, 3.653], [0.612, 4.614, 0.861], [8.464, 1.573, 10.406], [8.044, 10.815, 5.344], [7.842, 6.139, 1.641], [2.32, 11.252, 6.733], [2.359, 0.722, 9.266], [10.038, 5.498, 3.468], [11.527, 8.516, 11.394], [11.321, 6.444, 5.973], [2.849, 6.452, 1.458], [5.697, 1.308, 10.405], [2.175, 7.035, 4.215], [2.415, 9.938, 4.451], [0.154, 11.141, 5.249], [0.108, 1.965, 0.816], [7.214, 1.225, 3.727], [7.799, 3.765, 3.213], [7.391, 11.022, 0.462], [10.925, 3.434, 10.361], [9.099, 8.981, 0.87]], "Si": [[11.367, 0.75, 4.15], [1.222, 9.272, 0.633], [2.825, 4.957, 9.063], [0.116, 8.929, 7.768], [1.483, 10.345, 5.679], [4.867, 6.348, 7.343], [6.485, 6.237, 0.704], [9.921, 3.869, 9.181], [8.598, 1.36, 8.799], [11.475, 0.384, 1.127], [6.859, 2.503, 2.805], [11.088, 3.451, 0.443], [3.133, 5.826, 4.729], [8.749, 10.523, 1.22], [8.403, 0.174, 4.046], [5.666, 0.872, 8.821], [9.146, 9.985, 8.44], [8.333, 6.184, 9.875], [9.934, 8.442, 11.107]]}}, "structure_relaxed_by_dft": {"cubic_cell_side_angstrom": 11.482, "positions_angstrom": {"Ge": [[3.822, 7.87, 1.05], [2.171, 10.674, 8.471], [7.727, 6.452, 6.715], [8.804, 4.854, 2.305], [10.234, 5.262, 5.134], [2.38, 8.549, 3.397], [4.831, 9.414, 7.883], [7.104, 1.127, 11.369], [2.224, 5.063, 0.587], [7.147, 9.509, 6.183], [2.849, 2.031, 8.247], [4.523, 4.304, 2.315], [1.2, 3.219, 5.475], [0.245, 6.012, 7.57]], "O": [[0.267, 7.476, 8.491], [2.771, 3.355, 9.362], [4.234, 5.405, 8.532], [0.15, 0.125, 2.706], [9.393, 9.335, 9.858], [9.426, 2.585, 8.194], [7.577, 9.629, 7.89], [7.099, 2.199, 1.23], [3.934, 8.659, 2.604], [3.195, 9.253, 8.501], [8.66, 5.268, 5.862], [1.786, 5.257, 7.781], [0.576, 10.055, 8.772], [5.31, 10.775, 8.872], [5.308, 7.732, 7.993], [10.548, 4.94, 8.179], [9.925, 11.413, 0.732], [3.853, 6.374, 6.081], [1.127, 8.803, 2.195], [3.124, 3.779, 1.39], [9.625, 3.845, 1.13], [6.227, 5.59, 6.858], [10.061, 9.173, 7.318], [9.495, 6.859, 10.679], [0.874, 2.019, 4.253], [2.721, 8.845, 0.049], [9.735, 1.017, 4.286], [5.402, 9.791, 6.24], [8.567, 4.549, 9.735], [9.394, 0.0, 8.377], [2.388, 5.634, 10.422], [7.602, 7.887, 5.693], [8.3, 6.826, 8.333], [5.502, 7.568, 0.725], [1.045, 8.957, 6.414], [5.555, 4.954, 1.054], [6.912, 6.276, 10.595], [7.072, 1.205, 8.116], [1.825, 2.421, 6.891], [8.524, 10.613, 2.82], [2.273, 4.467, 4.916], [5.272, 2.891, 3.007], [11.041, 3.798, 5.668], [4.534, 1.7, 7.915], [1.007, 10.853, 0.414], [4.311, 5.445, 3.63], [0.577, 4.621, 0.86], [8.452, 1.549, 10.343], [7.978, 10.772, 5.348], [7.815, 6.142, 1.605], [2.413, 11.166, 6.778], [2.328, 0.708, 9.292], [10.027, 5.494, 3.407], [0.005, 8.472, 11.347], [11.263, 6.463, 5.931], [2.839, 6.456, 1.443], [5.677, 1.332, 10.376], [2.178, 7.022, 4.213], [2.447, 9.93, 4.438], [0.228, 11.163, 5.291], [0.102, 1.963, 0.82], [7.186, 1.235, 3.726], [7.766, 3.78, 3.204], [7.355, 10.964, 0.449], [10.89, 3.411, 10.293], [9.056, 8.917, 0.874]], "Si": [[11.337, 0.757, 4.149], [1.221, 9.243, 0.621], [2.782, 4.931, 9.025], [0.11, 8.888, 7.729], [1.542, 10.326, 5.692], [4.863, 6.3, 7.347], [6.462, 6.236, 0.665], [9.878, 3.834, 9.113], [8.57, 1.33, 8.733], [11.429, 0.384, 1.13], [6.836, 2.507, 2.799], [11.031, 3.44, 0.424], [3.154, 5.823, 4.718], [8.704, 10.462, 1.224], [8.359, 0.17, 4.049], [5.63, 0.885, 8.797], [9.089, 9.902, 8.392], [8.313, 6.143, 9.81], [9.895, 8.38, 11.064]]}}, "run_times": ["melt and quench on the learned potential PET-MAD-S 1.6 (with VASP's single points, to correct its pressure), 6 runs (99 to 102 atoms): 5,716 to 10,132 s each on 4 vCPUs (AMD EPYC, Intel Xeon).", "r²SCAN+rVV10 relaxation in VASP, 6 runs (99 to 102 atoms): 743 to 1,730 s each on 16 vCPUs (AMD EPYC, Intel Xeon).", "r²SCAN response to a field in VASP, 4 runs (99 to 102 atoms): 1,132 to 2,734 s each on 16 vCPUs (AMD EPYC, Intel Xeon).", "r²SCAN response to a field in VASP (again, by damped steps, as the Born charges had missed their sum rule), 2 runs (99 atoms): 1,848 to 2,620 s each on 16 vCPUs (AMD EPYC, Intel Xeon).", "r²SCAN+rVV10 force constants in VASP, 4 runs (99 to 102 atoms): 1,368 to 1,803 s each on 16 vCPUs (AMD EPYC, Intel Xeon).", "r²SCAN+rVV10 elastic constants in VASP, 6 runs (99 to 102 atoms): 1,894 to 3,106 s each on 16 vCPUs (AMD EPYC, Intel Xeon).", "HSE06 levels in VASP, 4 runs (99 to 102 atoms): 205 to 400 s each on 16 vCPUs (AMD EPYC).", "r²SCAN optical spectrum in VASP, 4 runs (99 to 102 atoms): 648 to 1,313 s each on 16 vCPUs (AMD EPYC, Intel Xeon)."]}